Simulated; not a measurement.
{"formula": "ZrGeF6", "space_group": "Fm-3m", "property": "spin–orbit splittings at the band edges", "method": {"name": "r²SCAN with spin–orbit coupling", "program": "dft", "known_error": "In our tests on 11 semiconductors with no atom heavier than tellurium, r²SCAN's split-off energies were typically 5% under the measured ones (in Carrier and Wei, arXiv:cond-mat/0403409), while its gaps are usually too narrow, and its spin splittings have had only one test against measurement (Sakano et al., arXiv:1205.3005)."}, "notes": ["The bands, and so the gap, were made self-consistent with spin–orbit coupling, with no atom moved.", "The crystal has an inversion, which with time reversal keeps every level twofold, so no band's spins are split.", "The remaining notes are on the crystal's structure and ground state.", "The gap of a halide in r²SCAN is typically 25 to 35% too narrow, by our tests."], "caution": "The crystal's structure or ground state is in some doubt; see the notes after the results.", "values": {"r²SCAN_gap_without_the_coupling_eV": 4.85, "r²SCAN_gap_with_the_coupling_eV": 4.82, "valence_top_at": "L", "conduction_bottom_at": "L", "valence_spin_splitting_meV": 0, "valence_spin_splitting_coefficient_α_eV_Å": 0, "conduction_spin_splitting_meV": 0, "conduction_spin_splitting_coefficient_α_eV_Å": 0}, "structure": {"cell": {"a": 8.504}, "sites": [["Zr", "4a", 0, 0, 0], ["Ge", "4b", 0.5, 0.5, 0.5], ["F", "24e", 0.2371, 0, 0]], "relaxed_in": "r²SCAN", "starting_structure": "a calculated one from the Alexandria database"}, "ground_state": {"method": "r²SCAN", "program": "dft", "energy_above_hull_meV_per_atom": 119, "magnetic_order": "none"}, "notes_on_the_results": {"notes": ["Without the coupling, the conduction edge at L has three levels within 245 meV. With it, the second pair of levels there lies 258 meV higher than the first, and the third 287 meV higher. The closest fit to one threefold level has a split-off energy of 65 meV. That doesn't count as a value, since the fit misses one of the levels by 14 meV.", "Without the coupling, the valence edge isn't a threefold level that lies clear of the other bands, so it gets no split-off energy.", "The remaining notes are on the crystal's structure and ground state.", "Another structure of this formula, one built by analogy with a form of ZrSnF₆, in space group P2/c, lies 106 meV per atom below the crystal."]}, "run_times": {"this_property": ["r²SCAN+SOC single point with band energies (8 atoms, 4×4×4 k-mesh, with a search for the band edges over many further k-points): 5 s on 16 vCPUs (AMD EPYC)."]}}